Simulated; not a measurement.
{"formula": "MgS", "space_group": "R3m", "property": "orbital make-up of the electronic states", "method": {"name": "r²SCAN, with Löwdin's projections of the states", "program": "our DFT code", "known_error": "In our tests on 61 crystals, our DFT code and VASP agreed within 0.05 eV on a centre and 1 point on a share nine times in ten, but another choice of orbitals often changes a share by 10 to 60% of itself, and typically moves a centre by 0.1 eV, or by 0.3 for an early metal's d and 0.7 for a metal's p."}, "notes": ["Our DFT code projects the states on free atoms' orbitals, made orthogonal by Löwdin's method, and our own script averages over energy, so counts and shares are approximate.", "A shell's centre is the mean energy of the middle 80% of its filled states, over all its element's atoms, and its marks are the means around their 10% and 90% points. Its count includes its share of the bonds, so a formally empty shell has one too.", "Energies are from the valence-band top, and states are counted down to −17 eV. A shell may have gaps between its marks, so its centre is a mean and needn't be a level. Weight in a distant band can pull a mark far out, and the centre too.", "The shares of the highest filled and the lowest empty state are means over any states that are degenerate with them. Those within 0.3 eV can differ, since a flatter band nearby can outweigh that state.", "The remaining notes are on the crystal's structure and ground state.", "The gap in r²SCAN is typically 20 to 30% too narrow, by our tests."], "caution": "Some of these results are doubtful; see the notes after them.", "structure": {"cell": {"a": 4.019, "c": 29.198}, "sites": [["Mg", "3a", 0, 0, 0], ["Mg", "3a", 0, 0, 0.2217], ["Mg", "3a", 0, 0, 0.4442], ["S", "3a", 0, 0, 0.084], ["S", "3a", 0, 0, 0.306], ["S", "3a", 0, 0, 0.5282]], "relaxed_in": "r²SCAN", "starting_structure": "a calculated one from the Alexandria database"}, "values": {"filled_shells": {"S 3p": {"electrons_per_atom": 5.5, "centre_eV": -1.3, "lower_mark_eV": -2.7, "upper_mark_eV": -0.4}}, "shares_within_0.3_eV_of_the_valence_band_top_percent": {"S 3p": 98, "the rest": 2}, "shares_within_0.3_eV_of_the_conduction_band_bottom_percent": {"S 3p": 3, "the rest": 97}, "shares_of_the_highest_filled_state_percent": {"S 3p": 98, "the rest": 2}, "shares_of_the_lowest_empty_state_percent": {"the rest": 100}}, "ground_state": {"method": "r²SCAN", "program": "our DFT code", "energy_above_hull_meV_per_atom": 26, "magnetic_order": "none"}, "notes_on_the_results": {"notes": ["The rest of the states lies in shells that aren't named, such as most elements' outer s, or in no orbital, as between the atoms. At the conduction-band bottom it is so large that the named shells are a poor description. Most metals' empty p shells aren't projected on, so their neighbours' counts and shares take in part of that weight.", "The remaining notes are on the crystal's structure and ground state.", "The crystal lies 26 meV per atom above another structure of this formula, a measured one (COD 9008672) in space group Fm-3m."]}, "run_times": {"this_property": ["Our DFT code, r²SCAN single point with density of states (6 atoms, 7×7×7 k-mesh, 16×16×16 k-mesh for the density of states): 8 s on 16 vCPUs (AMD EPYC)."]}}